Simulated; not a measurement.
{"formula": "VMo8", "space_group": "I4/mmm", "property": "relaxed structure and formation energy", "method": {"name": "r²SCAN", "program": "dft", "known_error": "On alloys and other crystals with few anions or none in our tests, it missed measured formation enthalpies by 0.05 eV per atom and volumes by 1.5% on average. Its competing phases and elements may have used one too. Put on one zero, their energies agreed within 0.13 meV per atom in nine of ten, but about one magnetic run in fifty ended in another state."}, "notes": ["A learned potential took the relaxation's first steps, and DFT finished it. No distortion of lower symmetry was looked for, except any that an order of spins or orbitals brings, so the crystal may be unstable against one.", "The hull is built from a list of measured and predicted phases of these elements, in the same method. Most of those were relaxed by a learned potential and then loosely by DFT, which in a few left the potential's cell as it was.", "In our tests the cohesive energies of 22 transition metals missed by 0.4 eV per atom on average, and a compound carries its elements' errors in proportion.", "The states at the Fermi level are averaged over about 0.1 eV.", "A label such as Mo1 counts that element's sites, in the structure's order.", "The formation energy is relative to bcc V and bcc Mo.", "Our list of phases has no other structure of this formula, so none was compared."], "structure": {"cell": {"a": 9.396, "c": 3.135}, "sites": [["V", "2a", 0, 0, 0], ["Mo", "8h", 0.3345, 0.3345, 0], ["Mo", "8i", 0.3319, 0, 0]], "relaxed_in": "r²SCAN", "before_relaxation": {"source": "a calculated one from the Open Quantum Materials Database", "space_group": "I4/mmm", "cell": {"a": 9.424, "c": 3.143}, "sites": [["V", "2a", 0, 0, 0], ["Mo", "8h", 0.3348, 0.3348, 0], ["Mo", "8i", 0.332, 0, 0]]}}, "values": {"formation_energy_eV_per_atom": -0.048, "energy_above_hull_meV_per_atom": 5, "cohesive_energy_eV_per_atom": 5.57, "band_gap_eV": 0.0, "states_at_fermi_level_per_eV_per_atom": 0.46, "unenhanced_sommerfeld_coefficient_mJ_per_K2_per_mol_of_atoms": 1.07, "density_g_per_cm3": 9.82, "volume_Å3_per_atom": 15.38, "magnetic_order": "none", "dimensions_of_bonding": 3, "is_polar": false, "nearest_neighbours_Å": {"V–Mo": 2.7, "Mo–Mo": 2.71}, "neighbours": {"V": "12 Mo (8 at 2.70 and 4 at 3.12 Å) and 2 V at 3.14 Å", "Mo1": "2 V at 2.70 Å and 12 Mo (6 at 2.71 to 2.74 and 6 at 3.11 to 3.14 Å)", "Mo2": "13 Mo (8 at 2.71 to 2.73 and 5 at 3.14 to 3.16 Å) and 1 V at 3.12 Å"}, "lowest_mixture_of_other_formulas": [{"formula": "VMo11", "space_group": "Immm", "share_of_atoms": 0.667, "formation_energy_eV_per_atom": -0.041, "structure_is_by_analogy": true}, {"formula": "VMo5", "space_group": "Cmmm", "share_of_atoms": 0.333, "formation_energy_eV_per_atom": -0.078, "structure_is_from": "Alexandria"}], "energy_above_that_mixture_meV_per_atom": 5}, "notes_on_the_results": {"notes": ["The relaxed crystal is itself among the listed phases, one from OQMD.", "No lower state came from starting with parallel or opposed spins."]}, "run_times": {"relaxation_and_ground_state": ["The learned potential PET-OMat, first guess at the structure, which DFT may not use (9 atoms): 8 s on 4 vCPUs (AMD EPYC).", "r²SCAN single point, 7 runs (9 atoms): from 8 s (375 k-points, light settings) to 18 s (375 k-points, spin-polarised, light settings) on 4 vCPUs (AMD EPYC), summing to 87 s.", "r²SCAN single point, 3 runs (18 atoms, 160 k-points, spin-polarised, light settings): 14 to 21 s each on 16 vCPUs (AMD EPYC), summing to 54 s.", "r²SCAN relaxation (9 atoms, 375 k-points, 5 steps): 10 s on 16 vCPUs (Intel Xeon).", "r²SCAN single point with band energies (9 atoms, 375 k-points, bands at 159 k-points): 8 s on 16 vCPUs (AMD EPYC).", "Together these used 26 vCPU-minutes."]}}